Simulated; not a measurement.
{"formula": "Au3Se5", "space_group": "P1", "property": "relaxed structure and formation energy", "method": {"name": "r²SCAN+rVV10", "program": "dft"}, "notes": ["DFT took every step of the relaxation. No distortion of lower symmetry was looked for, except any that an order of spins or orbitals brings, so the crystal may be unstable against one.", "The values with spin–orbit coupling rest on a further run, with no atom moved. All the others leave it out.", "The hull is built from a list of measured and predicted phases of these elements, in the same method. Most of those were relaxed by a learned potential and then loosely by DFT, which in a few left the potential's cell as it was.", "In our tests the cohesive energies of 22 transition metals missed by 0.4 eV per atom on average, and a compound carries its elements' errors in proportion.", "A label such as Au1 counts that element's sites, in the structure's order.", "The formation energy is relative to fcc Au and trigonal Se.", "Our list of phases has no other structure of this formula, so none was compared."], "caution": "Some of these results are doubtful; see the notes after them.", "values": {"formation_energy_eV_per_atom": 0.038, "energy_above_hull_meV_per_atom": 104, "cohesive_energy_eV_per_atom": 3.08, "band_gap_eV": 0.0, "states_at_fermi_level_per_eV_per_atom": 0.07, "unenhanced_sommerfeld_coefficient_mJ_per_K2_per_mol_of_atoms": 0.16, "density_g_per_cm3": 8.12, "volume_Å3_per_atom": 25.21, "magnetic_order": "none", "formation_energy_with_spin_orbit_eV_per_atom": 0.036, "band_gap_with_spin_orbit_eV": 0.0, "states_at_fermi_level_with_spin_orbit_per_eV_per_atom": 0.07, "dimensions_of_bonding": 3, "is_polar": true, "nearest_neighbours_Å": {"Se–Se": 2.36, "Au–Se": 2.42}, "neighbours": {"Au1": "4 Se (1 at 2.48, 2 at 2.49 and 1 at 2.51 Å) and 1 Au at 3.24 Å [AuSe₄ square, angles 82 to 98°]", "Au2": "5 Se (4 at 2.49 to 2.51 and 1 at 3.28 Å) [AuSe₄ square, angles 82 to 99°; 1 more Se at 3.54 Å]", "Au3": "4 Se (1 at 2.42, 1 at 2.44 and 2 at 3.00 Å, the nearest two 163° apart) and 1 Au at 2.76 Å [AuSe₄, with angles of 81 to 163°]", "Au4": "4 Se at 2.52 to 2.89 Å and 2 Au at 2.76 and 3.24 Å [AuSe₄, with angles of 68 to 145°]", "Au5 and Au6": "4 Se at 2.50 to 2.58 Å [AuSe₄ square, angles 76 to 102°; more Se from 3.38 Å]", "Se1 and Se8": "1 Se at 2.36 to 2.50 Å and 3 Au (2 at 2.51 to 2.67 and 1 at 2.89 to 3.00 Å)", "Se2": "1 Se at 2.36 Å and 2 Au at 2.53 and 3.28 Å", "Se3": "2 Au at 2.49 Å (97° apart)", "Se4": "3 Au (1 at 2.42, 1 at 2.48 and 1 at 2.51 Å)", "Se5": "2 Se at 2.38 and 2.50 Å and 2 Au at 2.51 and 3.00 Å", "Se6": "1 Se at 2.38 Å and 1 Au at 2.52 Å (Se–Se–Au 96°)", "Se7, Se9 and Se10": "3 Au at 2.44 to 2.61 Å"}, "lowest_mixture_of_other_formulas": [{"formula": "AuSe", "space_group": "C2/m", "share_of_atoms": 0.75, "formation_energy_eV_per_atom": -0.088, "structure_is_from": "the Materials Project"}, {"formula": "Se", "share_of_atoms": 0.25}], "energy_above_that_mixture_meV_per_atom": 104}, "structure": {"cell": {"a": 6.465, "b": 7.498, "c": 9.003, "alpha": 77.94, "beta": 80.15, "gamma": 72.1}, "sites": [["Au", "1a", 0, 0, 0], ["Au", "1a", 0.005, 0.5016, 1.003], ["Au", "1a", 0.4512, 0.2067, 0.7273], ["Au", "1a", 0.7928, 0.3488, 0.7398], ["Au", "1a", 0.6776, 0.7802, 0.3184], ["Au", "1a", 0.9017, 0.881, 0.591], ["Se", "1a", 0.0872, 0.5322, 0.6009], ["Se", "1a", 0.0687, 0.5778, 0.3359], ["Se", "1a", 0.2714, 0.6919, -0.0412], ["Se", "1a", 0.2687, 0.1799, 0.9859], ["Se", "1a", 0.2309, -0.0077, 0.5903], ["Se", "1a", 0.3184, 0.0368, 0.3202], ["Se", "1a", 0.7242, 0.2278, 0.5062], ["Se", "1a", 0.585, 0.7344, 0.6033], ["Se", "1a", 0.7308, 0.8136, 0.0339], ["Se", "1a", 0.7328, 0.319, 0.0274]], "relaxed_in": "r²SCAN+rVV10", "before_relaxation": {"source": "a calculated one from the Alexandria database", "space_group": "P1", "cell": {"a": 7.166, "b": 7.617, "c": 10.15, "alpha": 80.79, "beta": 76.8, "gamma": 68}, "sites": [["Au", "1a", 0, 0, 0], ["Au", "1a", 0.0002, 0.5022, 0.9986], ["Au", "1a", 0.4115, 0.2116, 0.725], ["Au", "1a", 0.7336, 0.3308, 0.7722], ["Au", "1a", 0.7492, 0.7995, 0.2987], ["Au", "1a", 0.9472, 0.9455, 0.562], ["Se", "1a", 0.0849, 0.5888, 0.5626], ["Se", "1a", 0.1383, 0.6287, 0.2783], ["Se", "1a", 0.2436, 0.6592, 0.0215], ["Se", "1a", 0.2516, 0.1692, 0.9642], ["Se", "1a", 0.2583, 0.0359, 0.559], ["Se", "1a", 0.388, 0.0322, 0.3262], ["Se", "1a", 0.6895, 0.2789, 0.5494], ["Se", "1a", 0.7276, 0.7458, 0.5512], ["Se", "1a", 0.7435, 0.8314, 0.0471], ["Se", "1a", 0.7497, 0.339, 0.0077]]}}, "notes_on_the_results": {"notes": ["The states at the Fermi level are averaged over about 0.1 eV. Its bands overlap so little that this average may be what gives it most of them, so they and the Sommerfeld coefficient are only rough.", "The crystal's relaxation moved far from the starting structure.", "Through its 4 to 5 Se, each Au shares edges with 0 to 3 Au, and corners with 2 to 7 Au (Au–Se–Au 66 to 149°).", "Started from a learned potential's guess instead, DFT relaxes the crystal into another form, which isn't clearly lower.", "No lower state came from starting with parallel spins.", "Any gap is under 0.05 eV, as the valence and conduction bands touch or nearly do.", "With spin–orbit coupling it has no gap, as the valence and conduction bands touch. Without it there is none, as they touch.", "Its bands, in r²SCAN+rVV10, touch or overlap only slightly, and that functional can close a real gap."], "on_the_method": {"known_error": "On compounds with a large volume per atom in our tests, it missed measured formation enthalpies by 0.06 eV per atom and volumes by 1.7% on average. Its competing phases and elements may have used any of our builds. Put on one zero, their energies agreed within 0.13 meV per atom in nine of ten, but about one magnetic run in fifty ended in another state."}}, "run_times": {"relaxation_and_ground_state": ["The learned potential PET-MAD, first guess at the structure, which DFT may not use (16 atoms): 15 s on 4 vCPUs (AMD EPYC).", "r²SCAN+rVV10 single point, 11 runs (16 atoms): from 10 s (18 k-points, spin-polarised) to 78 s (240 k-points) on 16 vCPUs, summing to 5.8 min.", "r²SCAN+rVV10 relaxation, 4 runs (16 atoms): from 11 s (24 k-points, 2 steps) to 2.8 min (100 k-points, 11 steps) on 16 vCPUs, summing to 4.2 min.", "r²SCAN+rVV10 single point with band energies, 3 runs (16 atoms, 120 k-points): from 32 s (bands at 38 k-points) to 2.3 min (bands at 316 k-points) on 16 vCPUs, summing to 3.5 min.", "r²SCAN+rVV10 single point with density of states (16 atoms, 60 k-points, 480-point k-mesh for the density of states): 1.9 min on 16 vCPUs (AMD EPYC).", "r²SCAN+rVV10+SOC single point with density of states (16 atoms, 60 k-points, 480-point k-mesh for the density of states): 16 min on 16 vCPUs (AMD EPYC).", "r²SCAN+rVV10+SOC single point with band energies (16 atoms, 60 k-points, bands at 14 k-points): 61 s on 16 vCPUs (AMD EPYC).", "Together these used 8.7 vCPU-hours."]}}